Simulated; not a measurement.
{"property": "core-level binding energies and their shifts (XPS)", "surface": "Ir(111), with a quarter layer of O in fcc hollows (2×2)", "species": "InCl3 (indium trichloride), adsorbed whole. Its In is bonded to 3 Ir of the surface; 2 of its Cl are each bonded to 1 Ir of the surface.", "structure_from": "r²SCAN+rVV10 in our DFT code relaxed it, after a search with a learned potential. It's the lowest structure found in which the adsorbate stays whole, and its reactions, which may lead lower, weren't searched for. In that functional it lies at -2.88 eV from the clean slab and the free adsorbate.", "series": ["Core levels after adsorption of the compounds MCl3 on Ir(111), with a quarter layer of O in fcc hollows (2×2), changing the central atom M"], "slab": "The slab was cut from the bulk crystal, with 4 atomic layers. The lowest 2 are held at the bulk's places. Here its cell has 64 Ir, 4 O, In and 3 Cl in all, on 1.02 nm², which makes 0.98 of the added species per nm².", "definition": "A binding energy is the energy that takes one electron out of that atom's core shell, with the other electrons relaxed and the nuclei held, as in the main line of an X-ray photoelectron spectrum (XPS). It counts from the Fermi level. For a shift from a gas, the clean face's work function is added. A shift is this line less the other, so that a positive one is a higher binding energy. Its initial-state part is the change in the depth of the shell's Kohn–Sham level without a hole, and its final-state part is the rest, which is negative where the hole is better screened. Satellites, multiplets and vibrations are left out.", "method": "Plane-wave PAW DFT in VASP 6.6.1, in r²SCAN, RPBE and PBEsol, all on that one structure, with a cutoff of 450 eV, real-space projectors, Gaussian smearing of 0.15 eV, a shifted 3×3 mesh, and the Coulomb kernel cut off across the vacuum. The PAW files are Ir, O, In_d and Cl_GW. Each energy is the difference of two self-consistent total energies, with and without the hole (ΔSCF). The hole is spherical and has no spin, and the rest of the core is frozen. The runs have no spin. The electron goes to the Fermi level. Our own classical correction, for a charge and its mirror image with the calculated dipole, takes out the repulsion of the hole's periodic images. Charges are Bader's, from critic2, and count the hole's own. They're only a rough guide to a shift, since a hole makes its atom's basin swell, and the border between two atoms of one element moves easily. So a species' gain of Bader electrons overstates what the hole draws from the slab, most of all where its atom is bonded to the surface. A bond here is a distance within about 0.4 Å of the sum of two covalent radii.", "scale": "The calculation gives only differences, so each functional is made to match one measured line of each element, which no shift depends on: In 3d5/2 at 443.9 eV from the Fermi level in indium (as given by the X-Ray Data Booklet); Cl 2p3/2 at 207.39 eV in HCl gas (as given by Beach, 1985); Ir 4f7/2 at 60.8 eV from the Fermi level in iridium (as given by the X-Ray Data Booklet).", "known_errors": "Our lab check was on faces of metals, clean and with atoms or small molecules. r²SCAN missed 19 measured shifts of the substrate's own top atoms by 0.07 eV on average, or 20% of their mean size (RPBE by 0.06 eV and PBEsol by 0.06 eV), and by 0.1 at most, and had the right sign in 15 of the 15 of 0.2 eV or more. It missed 34 binding energies by 0.20 eV on average, or 0.05% (RPBE by 0.26 eV and PBEsol by 0.27 eV), and by 0.7 at most. In a change of those from one species or surface to another it missed by 0.29 eV, or 23% of the changes' mean size. That met our own marks. It had no case like this one, with such a species on this sort of substrate, so these values' errors may be larger. The scale of In is set in a metallic crystal, and carries over to other materials less well. On such scales r²SCAN's binding energies of gases were off from measurements by -0.1 to +0.1 eV for Sn, -1.2 to -0.3 eV for Ti, -1.1 to -0.3 eV for Cr, +0.3 to +0.4 eV for Fe and +0.2 to +0.9 eV for Co (at most 0.3%), and no other element was tested. A distance between such a line and another element's has that error too, and shifts between like compounds should be surer. On the molecules by which we chose the PAW files, r²SCAN's shifts differed on average from those of all-electron PySCF, whose whole core relaxes, by 0.04 eV for In (2%; 3 molecules; 0.08 eV in the final-state part alone) and 0.09 eV for Cl (3%; 7 molecules; 0.03 eV in the final-state part alone). No all-electron calculation has tested the frozen core of Ir. In tests on Al, Cu or Ru, a line moved by 0.02 eV on average and 0.07 at most with the holes twice as far apart, at the same coverage (6 holes, in PBEsol); by 0.01 eV on average and 0.02 at most with a finer k-mesh (6 holes, in PBEsol); by 0.04 eV on average and 0.14 at most with a cutoff of 600 eV and exact projectors (6 holes, in r²SCAN). At the top of a tall species the holes' distance moved one by 0.11 eV. No thicker slab of a metal was tested. No shift of a surface species from a free molecule was checked against measurements, and such a one also has the error of the face's vacuum level. The lines are for this coverage, and include the field of the species in the other cells. In three PBEsol tests outside metals, a quarter of the coverage moved a line by 0.14 to 0.37 eV, or 14 to 27% of the species' change to the vacuum level. A line also depends on its structure: bonds 0.02 Å shorter moved one molecule's Hf 4f by 0.22 eV.", "doubts_on_the_structure": ["It counts as whole, but has 2 In–Cl bonds stretched by over 18%, and so has gone part of the way to a reaction."], "substrate": {"about": "Its own lines are of a hole in a supercell of 64 atoms of the bulk crystal, at the slab's calculated lattice. The scales' crystals have lattices of their own, so even a pure metal's line can differ a little from the one that sets its scale.", "binding_energy_eV": {"Ir 4f7/2": {"r²SCAN": 60.81, "RPBE": 60.81, "PBEsol": 60.81}}, "clean_face's_work_function_eV": {"r²SCAN": 5.71, "RPBE": 5.47, "PBEsol": 5.73}, "work_function_with_the_species_in_r²SCAN_eV": 6.27}, "lines": [{"line": "In 3d5/2", "atom": "In1", "which_is": "In in InCl3, bonded to 3 Cl, and to 3 Ir of the surface", "atoms_like_it_with_itself": 1, "bond_lengths_ang": {"Cl": [2.3, 2.78, 2.78], "surface Ir": [2.66, 2.88, 2.89]}, "height_over_the_clean_face's_outermost_heavy_atom_ang": 1.1, "binding_energy_eV": {"r²SCAN": 444.16, "RPBE": 444.11, "PBEsol": 444.09}, "shifts": [{"from": "free InCl3's In bonded to 3 Cl", "eV": {"r²SCAN": -3.43, "RPBE": -3.47, "PBEsol": -3.34}, "initial-state_part_in_r²SCAN_eV": -0.52, "final-state_part_in_r²SCAN_eV": -2.91}], "in_r²SCAN": {"bader_charge_without_and_with_the_hole_e": [1.32, 1.46], "species'_gain_of_bader_electrons_with_the_hole": 0.86, "correction_for_the_hole's_images_already_included_eV": -0.01}}, {"line": "Cl 2p3/2", "atom": "Cl2", "which_is": "Cl in InCl3, bonded to In, and to Ir of the surface", "atoms_like_it_with_itself": 2, "bond_lengths_ang": {"In": [2.78], "surface Ir": [2.38]}, "height_over_the_clean_face's_outermost_heavy_atom_ang": 1.2, "binding_energy_eV": {"r²SCAN": 197.44, "RPBE": 197.55, "PBEsol": 197.59}, "shifts": [{"from": "free InCl3's Cl bonded to In", "eV": {"r²SCAN": -2.78, "RPBE": -2.81, "PBEsol": -2.63}, "initial-state_part_in_r²SCAN_eV": 0.1, "final-state_part_in_r²SCAN_eV": -2.88}], "in_r²SCAN": {"bader_charge_without_and_with_the_hole_e": [-0.45, 0.03], "species'_gain_of_bader_electrons_with_the_hole": 0.63, "correction_for_the_hole's_images_already_included_eV": -0.02}}, {"line": "Cl 2p3/2", "atom": "Cl3", "which_is": "Cl in InCl3, bonded to In", "atoms_like_it_with_itself": 1, "bond_lengths_ang": {"In": [2.3]}, "height_over_the_clean_face's_outermost_heavy_atom_ang": 3.2, "binding_energy_eV": {"r²SCAN": 197.73, "RPBE": 197.83, "PBEsol": 197.8}, "shifts": [{"from": "free InCl3's Cl bonded to In", "eV": {"r²SCAN": -2.48, "RPBE": -2.54, "PBEsol": -2.42}, "initial-state_part_in_r²SCAN_eV": -0.53, "final-state_part_in_r²SCAN_eV": -1.95}], "in_r²SCAN": {"bader_charge_without_and_with_the_hole_e": [-0.52, 0.07], "species'_gain_of_bader_electrons_with_the_hole": 0.7, "correction_for_the_hole's_images_already_included_eV": -0.17}}, {"line": "Ir 4f7/2", "atom": "Ir4", "which_is": "surface Ir bonded to O and 9 Ir, and to In of the species", "atoms_like_it_with_itself": 3, "bond_lengths_ang": {"O": [2.05], "Ir": "2.63 to 2.81", "species In": [2.89]}, "height_over_the_clean_face's_outermost_heavy_atom_ang": -1.2, "binding_energy_eV": {"r²SCAN": 60.63, "RPBE": 60.64, "PBEsol": 60.65}, "shifts": [{"from": "the substrate's own line", "eV": {"r²SCAN": -0.18, "RPBE": -0.17, "PBEsol": -0.16}, "initial-state_part_in_r²SCAN_eV": -0.23, "final-state_part_in_r²SCAN_eV": 0.05}], "in_r²SCAN": {"bader_charge_without_and_with_the_hole_e": [0.12, -0.03], "correction_for_the_hole's_images_already_included_eV": 0.0}}, {"line": "Ir 4f7/2", "atom": "Ir5", "which_is": "surface Ir bonded to 9 Ir, and to Cl of the species", "atoms_like_it_with_itself": 2, "bond_lengths_ang": {"Ir": "2.71 to 2.74", "species Cl": [2.38]}, "height_over_the_clean_face's_outermost_heavy_atom_ang": -1.2, "binding_energy_eV": {"r²SCAN": 60.48, "RPBE": 60.49, "PBEsol": 60.5}, "shifts": [{"from": "the substrate's own line", "eV": {"r²SCAN": -0.33, "RPBE": -0.32, "PBEsol": -0.31}, "initial-state_part_in_r²SCAN_eV": -0.4, "final-state_part_in_r²SCAN_eV": 0.07}], "in_r²SCAN": {"bader_charge_without_and_with_the_hole_e": [0.12, -0.06], "correction_for_the_hole's_images_already_included_eV": 0.0}}], "agreement_of_the_functionals": {"shifts_whose_sign_they_agree_on": 5, "shifts_whose_sign_they_disagree_on": 0, "their_mean_span": "0.09 eV, or 5% of the shifts' mean size"}, "clean_face's_top_atoms'_binding_energies_in_r²SCAN_eV": ["Ir bonded to O and 9 Ir, 1.2 Å deep: 60.71", "Ir bonded to 9 Ir, 1.3 Å deep: 60.08", "Ir bonded to 12 Ir, 3.4 Å deep: 60.88"], "structure": {"about": "In Å, with z along the outward normal. The atoms with lines are numbered, and the rest of the species and the slab's nearest atoms follow.", "cell_ang": [[10.844, 0.0, 0.0], [-5.422, 9.391, 0.0], [0.0, 0.0, 22.0]], "atoms": ["In1 0.00 0.00 0.00", "Cl2 2.50 1.22 0.08", "Cl3 0.00 -0.89 2.12", "Ir4 1.32 -1.10 -2.32", "Ir5 2.71 1.26 -2.30", "Cl -2.50 1.21 0.08", "O 2.76 -1.90 -1.09", "Ir -2.69 1.26 -2.30", "Ir -1.31 -1.10 -2.32", "Ir 0.01 1.22 -2.37", "Ir 0.01 -0.30 -4.53", "Ir 0.01 -3.46 -2.39", "Ir 4.01 3.65 -2.33", "Ir 5.43 1.18 -2.32", "Ir 4.07 2.03 -4.54", "Ir 2.72 -0.30 -4.54", "Ir 1.42 3.67 -2.33", "Ir 4.13 -1.07 -2.32", "Ir 1.36 -2.66 -4.57", "Ir 1.37 2.04 -4.56", "Ir 2.72 -3.49 -2.32", "O 0.01 2.90 -1.13", "O -2.75 -1.90 -1.10", "O 5.43 2.83 -1.13"]}, "run_times": ["the ground state of a slab in VASP, in PBEsol and then RPBE and then r²SCAN (72 atoms): 3,091 s on 16 vCPUs (Intel Xeon).", "a core hole of a slab in VASP, in PBEsol and then RPBE and then r²SCAN, 5 runs (72 atoms): 1,581 to 3,764 s each on 16 vCPUs (AMD EPYC, Intel Xeon)."]}